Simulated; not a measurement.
{"series": "Core levels of the products of the adsorption of C2H4 on the close-packed faces of bare metals", "what_changes": "the metal", "about": "These values are gathered from the members' own records, and the series may have further members that aren't given here. A pair of members is compared in the methods that have both. The methods disagree on it if two put it in opposite orders, each by more than any stated margin, and it's otherwise too close to tell if one is within that margin. Signs are counted likewise. A percentage is null where the mean size is within the margin. Agreement between methods doesn't show that they're right.", "quantities": [{"quantity": "C 1s binding energy from the Fermi level, in eV", "methods_and_checks": ["Plane-wave PAW DFT in VASP 6.6.1, as the difference of total energies with and without a core hole, corrected on a surface for the hole's periodic images. Each functional takes the same structure, which r²SCAN+rVV10 in our DFT code relaxed, mostly from a learned potential's proposal. Each element's binding energies are tied to one measured line, so the functionals' agreement on their size shows little, and it's their changes between members that test them. The runs have a frozen core, and on our test molecules r²SCAN's 2p shifts of Al, Si, P and S were on average 6 to 7% larger than all-electron PySCF's, by up to 0.6 eV, and some metals' were off by as large a share or more. A small shift whose initial- and final-state parts nearly cancel can be off by a larger one. A member with unlike atoms of an element gives the sort that its note names. Unless the quantity names an element, that atom can be of another element from one member to the next, as the one that binds comes first. Outside metals each face has its own zero, its vacuum level, so a change of binding energy between faces includes that of their potentials, and spectra wouldn't show it as it stands. Members can differ in their site and coverage, and their own records have the known errors."], "members": [{"member": "bare Mo(110)", "note": "1s of C in C2H2, bonded to H and C, and to 3 Mo of the surface", "r²SCAN": 283.63, "RPBE": 283.71, "PBEsol": 283.87}, {"member": "bare Ta(110)", "note": "1s of C in C2H2, bonded to H and C, and to 3 Ta of the surface", "r²SCAN": 283.41, "RPBE": 283.49, "PBEsol": 283.65}], "agreement": {"margin": 0.1, "all methods": {"on_each_member's_sign": {"agree": 2, "disagree": 0}, "on_each_pair's_order": {"agree": 1, "disagree": 0}}, "RPBE against r²SCAN": {"on_each_member's_sign": {"agree": 2, "disagree": 0}, "on_each_pair's_order": {"agree": 1, "disagree": 0}, "mean_difference": 0.08, "mean_absolute_difference_as_percent_of_the_mean_size": 0.0, "mean_absolute_difference_in_changes_between_members_as_percent_of_their_mean_size": 0.0}, "PBEsol against r²SCAN": {"on_each_member's_sign": {"agree": 2, "disagree": 0}, "on_each_pair's_order": {"agree": 1, "disagree": 0}, "mean_difference": 0.24, "mean_absolute_difference_as_percent_of_the_mean_size": 0.1, "mean_absolute_difference_in_changes_between_members_as_percent_of_their_mean_size": 0.0}}}, {"quantity": "shift from free C2H4's C bonded to 2 H and C, in eV", "methods_and_checks": ["Plane-wave PAW DFT in VASP 6.6.1, as the difference of total energies with and without a core hole, corrected on a surface for the hole's periodic images. Each functional takes the same structure, which r²SCAN+rVV10 in our DFT code relaxed, mostly from a learned potential's proposal. Each element's binding energies are tied to one measured line, so the functionals' agreement on their size shows little, and it's their changes between members that test them. The runs have a frozen core, and on our test molecules r²SCAN's 2p shifts of Al, Si, P and S were on average 6 to 7% larger than all-electron PySCF's, by up to 0.6 eV, and some metals' were off by as large a share or more. A small shift whose initial- and final-state parts nearly cancel can be off by a larger one. A member with unlike atoms of an element gives the sort that its note names. Unless the quantity names an element, that atom can be of another element from one member to the next, as the one that binds comes first. Outside metals each face has its own zero, its vacuum level, so a change of binding energy between faces includes that of their potentials, and spectra wouldn't show it as it stands. Members can differ in their site and coverage, and their own records have the known errors."], "members": [{"member": "bare Mo(110)", "note": "1s of C in C2H2, bonded to H and C, and to 3 Mo of the surface; counted from free C2H4's C bonded to 2 H and C", "r²SCAN": -2.57, "RPBE": -2.65, "PBEsol": -2.32}, {"member": "bare Ta(110)", "note": "1s of C in C2H2, bonded to H and C, and to 3 Ta of the surface; counted from free C2H4's C bonded to 2 H and C", "r²SCAN": -2.53, "RPBE": -2.65, "PBEsol": -2.4}], "agreement": {"margin": 0.1, "all methods": {"on_each_member's_sign": {"agree": 2, "disagree": 0}, "on_each_pair's_order": {"agree": 0, "disagree": 0, "too_close_to_tell": 1}}, "RPBE against r²SCAN": {"on_each_member's_sign": {"agree": 2, "disagree": 0}, "on_each_pair's_order": {"agree": 0, "disagree": 0, "too_close_to_tell": 1}, "mean_difference": -0.1, "mean_absolute_difference_as_percent_of_the_mean_size": 3.9, "mean_absolute_difference_in_changes_between_members_as_percent_of_their_mean_size": null}, "PBEsol against r²SCAN": {"on_each_member's_sign": {"agree": 2, "disagree": 0}, "on_each_pair's_order": {"agree": 0, "disagree": 0, "too_close_to_tell": 1}, "mean_difference": 0.19, "mean_absolute_difference_as_percent_of_the_mean_size": 7.5, "mean_absolute_difference_in_changes_between_members_as_percent_of_their_mean_size": null}}}, {"quantity": "shift from the substrate's own line, of a surface atom that the species has changed, in eV", "methods_and_checks": ["Plane-wave PAW DFT in VASP 6.6.1, as the difference of total energies with and without a core hole, corrected on a surface for the hole's periodic images. Each functional takes the same structure, which r²SCAN+rVV10 in our DFT code relaxed, mostly from a learned potential's proposal. Each element's binding energies are tied to one measured line, so the functionals' agreement on their size shows little, and it's their changes between members that test them. The runs have a frozen core, and on our test molecules r²SCAN's 2p shifts of Al, Si, P and S were on average 6 to 7% larger than all-electron PySCF's, by up to 0.6 eV, and some metals' were off by as large a share or more. A small shift whose initial- and final-state parts nearly cancel can be off by a larger one. A member with unlike atoms of an element gives the sort that its note names. Unless the quantity names an element, that atom can be of another element from one member to the next, as the one that binds comes first. Outside metals each face has its own zero, its vacuum level, so a change of binding energy between faces includes that of their potentials, and spectra wouldn't show it as it stands. Members can differ in their site and coverage, and their own records have the known errors."], "members": [{"member": "bare Mo(110)", "note": "3d5/2 of surface Mo bonded to 10 Mo, and to 2 C of the species", "r²SCAN": -0.16, "RPBE": -0.17, "PBEsol": -0.18}, {"member": "bare Ta(110)", "note": "4f7/2 of surface Ta bonded to H and 10 Ta, and to C of the species", "r²SCAN": 0.62, "RPBE": 0.58, "PBEsol": 0.57}], "agreement": {"margin": 0.1, "all methods": {"on_each_member's_sign": {"agree": 2, "disagree": 0}, "on_each_pair's_order": {"agree": 1, "disagree": 0}}, "RPBE against r²SCAN": {"on_each_member's_sign": {"agree": 2, "disagree": 0}, "on_each_pair's_order": {"agree": 1, "disagree": 0}, "mean_difference": -0.025, "mean_absolute_difference_as_percent_of_the_mean_size": 6.4, "mean_absolute_difference_in_changes_between_members_as_percent_of_their_mean_size": 3.8}, "PBEsol against r²SCAN": {"on_each_member's_sign": {"agree": 2, "disagree": 0}, "on_each_pair's_order": {"agree": 1, "disagree": 0}, "mean_difference": -0.035, "mean_absolute_difference_as_percent_of_the_mean_size": 9.0, "mean_absolute_difference_in_changes_between_members_as_percent_of_their_mean_size": 3.8}}}]}